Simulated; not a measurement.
{"formula": "Y6CoCu5", "space_group": "Immm", "property": "relaxed structure and formation energy", "method": {"name": "r²SCAN", "program": "dft", "known_error": "On magnetic metals in our tests, it missed measured formation enthalpies by 0.08 eV per atom and volumes by 2% on average. Its competing phases and elements may have used any of our builds. Put on one zero, their energies agreed within 0.13 meV per atom in nine of ten, but about one magnetic run in fifty ended in another state."}, "notes": ["A learned potential took the relaxation's first steps, and DFT finished it. No distortion of lower symmetry was looked for, except any that an order of spins or orbitals brings, so the crystal may be unstable against one.", "The hull is built from a list of measured and predicted phases of these elements, in the same method. Most of those were relaxed by a learned potential and then loosely by DFT, which in a few left the potential's cell as it was.", "In our tests the cohesive energies of 22 transition metals missed by 0.4 eV per atom on average, and a compound carries its elements' errors in proportion.", "The states at the Fermi level are averaged over about 0.1 eV.", "A label such as Y1 counts that element's sites, in the structure's order.", "The formation energy is relative to hcp Y (ferromagnetic in r²SCAN, unlike the real metal; the moments lower that metal by about 40 meV per Y atom), ferromagnetic fcc Co (lower in r²SCAN than its usual form) and fcc Cu.", "Our list of phases has no other structure of this formula, so none was compared.", "r²SCAN puts the magnetic metals Cr, Fe and Co too low in energy beside many of their compounds, so one that has been made can seem unstable, most of all where that element is among its competing phases. In our tests, the formation energies of CoSb, Co₂P, Zr₂Co, HfCo₂, FeGe, FeSi and Cr₃Si lay about 0.1 to 0.2 eV per atom above measured ones, but those of Pt's alloys with Cr or Fe (CrPt₃, FePt, FePt₃ and Fe₃Pt) lay about as far below.", "r²SCAN can give a metal moments that are too large, or that the real one lacks, and can choose the wrong order."], "structure": {"cell": {"a": 4.897, "b": 6.887, "c": 14.674}, "sites": [["Y", "4g", 0, 0.2465, 0], ["Y", "8l", 0, 0.2521, 0.3344], ["Co", "2b", 0, 0.5, 0.5], ["Cu", "2c", 0.5, 0.5, 0], ["Cu", "4i", 0, 0, 0.1639], ["Cu", "4j", 0.5, 0, 0.3342]], "relaxed_in": "r²SCAN", "before_relaxation": {"source": "a calculated one from the Alexandria database", "space_group": "Immm", "cell": {"a": 4.892, "b": 6.948, "c": 14.632}, "sites": [["Y", "4g", 0, 0.2424, 0], ["Y", "8l", 0, 0.2544, 0.3372], ["Co", "2b", 0, 0.5, 0.5], ["Cu", "2c", 0.5, 0.5, 0], ["Cu", "4i", 0, 0, 0.169], ["Cu", "4j", 0.5, 0, 0.3339]]}}, "values": {"formation_energy_eV_per_atom": -0.192, "energy_above_hull_meV_per_atom": 29, "cohesive_energy_eV_per_atom": 4.27, "band_gap_eV": 0.0, "states_at_fermi_level_per_eV_per_atom": 0.58, "unenhanced_sommerfeld_coefficient_mJ_per_K2_per_mol_of_atoms": 1.37, "density_g_per_cm3": 6.11, "volume_Å3_per_atom": 20.62, "magnetic_order": "antiferromagnetic", "kind_of_order_is_decided_in_this_method": true, "net_moment_μB_per_formula_unit": 0.0, "dimensions_of_bonding": 3, "is_polar": false, "nearest_neighbours_Å": {"Y–Cu": 2.94, "Y–Co": 2.97}, "neighbours": {"Y1": "6 Cu (2 at 2.94, 2 at 2.99 and 2 at 3.01 Å), 2 Co at 2.98 Å and 6 Y (1 at 3.40, 4 at 3.45 and 1 at 3.49 Å)", "Y2": "1 Co at 2.97 Å, 7 Cu at 2.98 to 3.05 Å and 6 Y at 3.41 to 3.48 Å", "Co": "8 Y (4 at 2.97 and 4 at 2.98 Å) and 6 Cu (4 at 3.43 and 2 at 3.44 Å)", "Cu1": "8 Y (4 at 2.99 and 4 at 3.01 Å), 2 Co at 3.44 Å and 4 Cu at 3.45 Å", "Cu2": "8 Y (2 at 2.94, 4 at 2.98 and 2 at 3.05 Å), 2 Co at 3.43 Å and 4 Cu (2 at 3.44 and 2 at 3.50 Å)", "Cu3": "8 Y (2 at 2.99, 4 at 3.00 and 2 at 3.01 Å) and 6 Cu (2 at 3.44, 2 at 3.45 and 2 at 3.50 Å)"}, "lowest_mixture_of_other_formulas": [{"formula": "YCu", "space_group": "Pnma", "share_of_atoms": 0.833, "formation_energy_eV_per_atom": -0.242, "structure_is_from": "the Materials Project"}, {"formula": "YCo", "space_group": "R-3m", "share_of_atoms": 0.167, "formation_energy_eV_per_atom": -0.116, "structure_is_from": "the Materials Project"}], "energy_above_that_mixture_meV_per_atom": 29}, "notes_on_the_results": {"notes": ["The relaxed crystal is itself among the listed phases, one from Alexandria."]}, "run_times": {"relaxation_and_ground_state": ["The learned potential PET-OMat, first guess at the structure, which DFT may not use (12 atoms): 7 s on 4 vCPUs (Intel Xeon).", "r²SCAN single point, 11 runs: from 17 s (12 atoms, 200 k-points, light settings) to 2.3 min (24 atoms, 216 k-points, spin-polarised) on 4 vCPUs, summing to 12 min.", "r²SCAN single point, 3 runs (24 atoms, spin-polarised): from 34 s (120 k-points, light settings) to 92 s (216 k-points) on 16 vCPUs (AMD EPYC), summing to 2.8 min.", "r²SCAN relaxation (12 atoms, 160 k-points, spin-polarised, 5 steps): 4 s on one H100 GPU.", "r²SCAN relaxation (12 atoms, 360 k-points, spin-polarised, 4 steps): 1.8 min on 4 vCPUs (Intel Xeon 6975P-C).", "r²SCAN relaxation, 3 runs (spin-polarised, 4 steps): from 50 s (12 atoms, 432 k-points) to 2.1 min (24 atoms, 100 k-points) on 16 vCPUs, summing to 4.3 min.", "r²SCAN single point with band energies (24 atoms, 216 k-points, bands at 118 k-points, spin-polarised): 60 s on 16 vCPUs (AMD EPYC).", "Together these used 3.1 vCPU-hours and 4 s of an H100."]}}